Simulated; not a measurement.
{"formula": "Mo4Fe2Si5", "space_group": "Ibam", "property": "Bader charges", "method": {"name": "r²SCAN, with Bader's analysis of the density", "program": "our DFT code", "known_error": "In our tests on over 100 crystals, our DFT code's and VASP's mean charges of an element differed by 0.01 e in the median, and by about 0.3 e at most, in perchlorates, where our DFT code's match a calculation with all the electrons."}, "notes": ["Sites are numbered by element in the order of the structure's list, and are given only where an element's atoms differ by 0.05 e or more.", "A Bader charge is not an oxidation state: in a salt it's usually smaller, and in an alloy it also counts how the atoms share the space.", "Our own script averages the atoms' charges, and gives any maximum of the density on a bond between two like atoms of a non-metal or metalloid to those atoms.", "Electrons between the atoms, as in an electride, count as an atom's unless the density has a maximum there.", "The remaining notes are on the crystal's structure and ground state.", "r²SCAN puts the magnetic metals Cr, Fe and Co too low in energy beside many of their compounds, so one that has been made can seem unstable, most of all where that element is among its competing phases.", "r²SCAN can give a metal moments that are too large, or that the real one lacks, and can choose the wrong order."], "structure": {"cell": {"a": 7.664, "b": 15.649, "c": 4.837}, "sites": [["Mo", "8j", 0.1196, 0.1431, 0], ["Mo", "8j", 0.2453, 0.4371, 0], ["Fe", "8g", 0, 0.306, 0.25], ["Si", "4a", 0, 0, 0.25], ["Si", "8j", 0.0822, 0.5691, 0], ["Si", "8j", 0.2017, 0.7833, 0]], "relaxed_in": "r²SCAN", "starting_structure": "a calculated one from the Alexandria database"}, "values": {"mean_charges_e": {"Mo": 0.31, "Fe": 0.1, "Si": -0.29}, "charges_of_unlike_sites_e": {"Mo1": 0.45, "Mo2": 0.17, "Si1": -0.41, "Si2": -0.17, "Si3": -0.34}, "mean_basin_volumes_Å3": {"Mo": 14.5, "Fe": 10.8, "Si": 13.1}}, "ground_state": {"method": "r²SCAN", "program": "our DFT code", "energy_above_hull_meV_per_atom": 58, "magnetic_order": "antiferromagnetic"}, "run_times": {"this_property": ["Our DFT code, r²SCAN single point with Bader charges (44 atoms, 160 k-points, spin-polarised): 2.7 min on 16 vCPUs (Intel Xeon)."]}}